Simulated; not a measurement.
{"formula": "LaPtAgAl5", "space_group": "Imm2", "property": "orbital make-up of the electronic states", "method": {"name": "r²SCAN, with Löwdin's projections of the states", "program": "our DFT code", "known_error": "In our tests on 61 crystals, our DFT code and VASP agreed within 0.05 eV on a centre and 1 point on a share nine times in ten, but another choice of orbitals often changes a share by 10 to 60% of itself, and typically moves a centre by 0.1 eV, or by 0.3 for an early metal's d and 0.7 for a metal's p."}, "notes": ["Our DFT code projects the states on free atoms' orbitals, made orthogonal by Löwdin's method, and our own script averages over energy, so counts and shares are approximate.", "A shell's centre is the mean energy of the middle 80% of its filled states, over all its element's atoms, and its marks are the means around their 10% and 90% points. Its count includes its share of the bonds, so a formally empty shell has one too.", "Energies are from the Fermi level, and states are counted down to −12 eV, or −17 for La 5d and Al 3p. A shell may have gaps between its marks, so its centre is a mean and needn't be a level. Weight in a distant band can pull a mark far out, and the centre too.", "Densities of states are of both spins, and are converged to about 5%, except beside narrow peaks and in dips. Those at the Fermi level are averaged over about 0.1 eV, so beside a steep edge they take in its tail.", "The rest of the states lies in shells that aren't named, such as most elements' outer s, or in no orbital, as between the atoms. Most metals' empty p shells aren't projected on, so their neighbours' counts and shares take in part of that weight.", "The d shell of La is wide enough to take in part of the neighbours' states, so its weight in the filled states and at the Fermi level can be too high.", "The f shell of La is empty in the free atom, so its count is mixed in from other states, and its weight in the filled states and at the Fermi level depends much on the projection.", "These states are calculated without spin–orbit coupling, which would split Pt 5d."], "structure": {"cell": {"a": 4.163, "b": 7.311, "c": 9.99}, "sites": [["La", "2a", 0, 0, 0], ["Pt", "2b", 0, 0.5, 0.244], ["Ag", "2b", 0, 0.5, 0.7546], ["Al", "2b", 0, 0.5, 0.0024], ["Al", "4d", 0, 0.1812, 0.6519], ["Al", "4d", 0, 0.1932, 0.3584]], "relaxed_in": "r²SCAN", "starting_structure": "a calculated one from the Open Quantum Materials Database"}, "values": {"filled_shells": {"La 5d": {"electrons_per_atom": 2.2, "centre_eV": -2.54, "lower_mark_eV": -6.4, "upper_mark_eV": -0.5}, "La 4f": {"electrons_per_atom": 0.2, "centre_eV": -1.6, "lower_mark_eV": -5.1, "upper_mark_eV": -0.2}, "Pt 5d": {"electrons_per_atom": 9.0, "centre_eV": -4.57, "lower_mark_eV": -5.9, "upper_mark_eV": -2.6}, "Ag 4d": {"electrons_per_atom": 9.7, "centre_eV": -6.47, "lower_mark_eV": -7.1, "upper_mark_eV": -5.1}, "Al 3p": {"electrons_per_atom": 2.2, "centre_eV": -3.73, "lower_mark_eV": -7.9, "upper_mark_eV": -0.8}}, "states_at_the_fermi_level_per_eV_per_atom": 0.29, "mean_states_per_eV_per_atom_in_ranges_from_the_fermi_level": {"−1.5 to 0 eV": 0.34, "−0.3 to 0 eV": 0.3, "0 to 0.3 eV": 0.29, "0 to 1.5 eV": 0.38}, "shares_at_the_fermi_level_percent": {"Al 3p": 49, "La 5d": 21, "Pt 5d": 6, "La 4f": 5, "Ag 4d": 3, "the rest": 17}, "states_at_the_fermi_level_per_eV_per_atom_of_its_element": {"La 5d": 0.49, "La 4f": 0.11, "Pt 5d": 0.14, "Ag 4d": 0.059, "Al 3p": 0.23}}, "ground_state": {"method": "r²SCAN", "program": "our DFT code", "energy_above_hull_meV_per_atom": 55, "magnetic_order": "none"}, "notes_on_the_results": {"notes": ["Within 1.5 eV of the Fermi level the density of states, per eV and atom and averaged over about 0.1 eV, is highest (0.74) at the upper end of that range. Within 1.5 eV of the Fermi level it is lowest (0.21) at +0.65 eV."]}, "run_times": {"this_property": ["Our DFT code, r²SCAN single point with density of states (8 atoms, 10×10×10 k-mesh, 18×18×18 k-mesh for the density of states): 60 s on 16 vCPUs (AMD EPYC)."]}}